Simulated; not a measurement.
{"material": "amorphous Ti₀.₇Ta₀.₃O₁.₅₆N₀.₃₉ on GaSb", "family": "amorphous insulators on silicon, germanium and other cubic channels", "design": {"channel": "GaSb", "host": "Ti", "guest": "Ta", "share": 0.3, "nitrogen": 0.2}, "what": "one cell of amorphous Ti₀.₇Ta₀.₃O₁.₅₆N₀.₃₉", "formula": "Ta11Ti26N15O57", "method": "Quenched from the melt with the learned potential PET-MAD, which also gave the vibrations, and relaxed with its cell in r²SCAN (our DFT code). The gap with vibrations is from one snapshot, so its difference from the gap at rest is noisy. A gap is at Γ. It passes over one filled level for every 20 anions, and up to as many empty ones that are spread over fewer than ten atoms. Our DFT code is version 0.2.0, and VASP is version 6.6.1, in our patched build r10. PET-MAD gives forces in two ways, as the gradient of its energy and by a quicker direct prediction, which needn't agree with it. This cell was quenched with the gradient, and the glasses in the method's own check against measurements with the direct forces. The optical permittivity is from r²SCAN in VASP.", "check_against_measurements": {"summary": "This method failed its check, against internal photoemission from one group on 12 channels and photoemission from seven groups on silicon. Between channels, a change in the insulator's conduction edge over the channel's valence edge was 0.68 eV off (root mean square), where 0.5 was allowed and predicting no change gives 0.70. A change of insulator was 0.69 eV off for electrons, against 0.64, and 0.87 for holes, against 0.92. Without silica, both were about twice as far off as predicting no change. Against internal photoemission, the conduction edges of insulators other than silica lay 0.5 eV too low on silicon, on average, and 0.5 eV too high on germanium. Barriers for holes were 0.7 eV too high on average, and Al₂O₃'s and HfO₂'s on silicon 0.9 to 2.3 eV too high. Nine of the alloy channels weren't compared, SiGe among them. The channel's gap, which the barrier for electrons subtracts, is unchecked, as are the density, the permittivity and the bonds.", "properties": {}}, "caveats": ["By our own rule, a cell is partly crystallised if its cations' strongest Bragg peak is over half a perfect crystal's. Glassy ones have 0.15 to 0.4 of it, and some lie between.", "The hybrid's gaps of these glasses can miss those of real films by about 2 eV either way. Silica's is 9.9 eV against a measured 8.9 (Afanas'ev and Stesmans, 2000)."], "quench_ps": 13.8, "partly_crystallised": false, "density_g_cm3": 4.732, "optical_permittivity_zz": 4.947, "gap_ev": {"r2scan": 2.866, "hse06": 3.846, "dielectric_dependent_pbe0": 4.2, "dielectric_dependent_pbe0_with_vibrations": 4.01}, "cations": {"Ta": {"anions_around": 5.818, "median_bond_angstrom": 2.0}, "Ti": {"anions_around": 5.038, "median_bond_angstrom": 1.909}}, "largest_force_left_ev_angstrom": 0.054, "structure_from_learned_potential": {"lattice_angstrom": [[11.552, 0.0, 0.0], [0.0, 11.552, 0.0], [0.0, 0.0, 11.552]], "sites_fractional": [["Ta", 0.1759, 0.1845, 0.6346], ["N", 0.6831, 0.3683, 0.0003], ["N", 0.767, 0.1925, 0.1112], ["Ta", 0.3775, 0.6349, 0.5526], ["O", 0.2604, 0.2552, 0.4978], ["N", 0.7456, 0.8334, 0.5195], ["O", 0.0902, 0.9348, 0.0396], ["O", 0.2203, 0.9905, 0.2011], ["O", 0.0393, 0.2139, 0.5457], ["O", 0.0108, 0.8615, 0.3344], ["O", 0.425, 0.9444, 0.1141], ["O", 0.8612, 0.3309, 0.4455], ["O", 0.0545, 0.4604, 0.5449], ["N", 0.2603, 0.0426, 0.6242], ["O", 0.097, 0.2894, 0.3235], ["Ta", 0.4733, 0.7809, 0.7731], ["Ti", 0.4793, 0.6081, 0.1536], ["O", 0.126, 0.5955, 0.3169], ["Ta", 0.6291, 0.53, 0.6362], ["Ti", 0.3966, 0.3584, 0.5314], ["O", 0.2117, 0.6563, 0.5751], ["Ta", 0.257, 0.299, 0.3265], ["Ti", 0.8015, 0.6876, 0.4813], ["O", 0.1683, 0.2879, 0.0131], ["Ti", 0.2291, 0.9741, 0.7745], ["O", 0.7247, 0.1007, 0.8917], ["O", 0.6618, 0.3655, 0.5717], ["O", 0.3357, 0.4822, 0.6531], ["Ti", 0.6498, 0.5203, 0.9446], ["Ti", 0.3796, 0.9519, 0.5479], ["O", 0.9404, 0.0242, 0.1773], ["O", 0.9224, 0.6383, 0.1625], ["O", 0.7178, 0.5039, 0.2386], ["Ti", 0.4312, 0.3359, 0.7938], ["Ti", 0.9929, 0.706, 0.3162], ["O", 0.1119, 0.7665, 0.1812], ["Ti", 0.842, 0.6238, 0.7809], ["O", 0.8145, 0.7171, 0.3205], ["N", 0.5965, 0.7284, 0.1695], ["N", 0.3191, 0.6288, 0.1467], ["Ti", 0.0702, 0.9282, 0.2027], ["Ta", 0.5701, 0.8637, 0.0752], ["O", 0.5127, 0.5467, 0.0125], ["O", 0.3254, 0.4309, 0.8965], ["Ta", 0.8563, 0.0691, 0.0496], ["Ti", 0.5275, 0.2034, 0.2734], ["Ti", 0.2366, 0.4224, 0.0397], ["Ti", 0.9582, 0.5452, 0.0317], ["O", 0.7954, 0.581, 0.6289], ["Ti", 0.2721, 0.5657, 0.2978], ["N", 0.0665, 0.0998, 0.7471], ["O", 0.3793, 0.914, 0.7791], ["Ti", 0.7656, 0.3555, 0.1482], ["Ti", 0.7535, 0.6464, 0.1887], ["Ti", 0.9905, 0.8128, 0.8533], ["O", 0.8102, 0.7707, 0.8508], ["Ti", 0.0644, 0.6121, 0.6004], ["O", 0.5277, 0.9954, 0.5493], ["N", 0.1243, 0.5324, 0.0275], ["O", 0.492, 0.4955, 0.5143], ["O", 0.3544, 0.6727, 0.8083], ["O", 0.2932, 0.4423, 0.4133], ["N", 0.5665, 0.8109, 0.9188], ["O", 0.678, 0.5662, 0.4579], ["O", 0.1211, 0.5451, 0.7553], ["N", 0.7132, 0.9428, 0.0438], ["O", 0.3807, 0.8011, 0.5939], ["N", 0.2391, 0.063, 0.9148], ["O", 0.5285, 0.2, 0.1113], ["O", 0.7514, 0.6033, 0.0275], ["O", 0.6797, 0.5863, 0.7998], ["Ti", 0.6022, 0.4467, 0.3707], ["N", 0.96, 0.1645, 0.9427], ["O", 0.505, 0.2301, 0.8794], ["Ti", 0.1307, 0.1834, 0.8967], ["O", 0.9052, 0.4121, 0.1058], ["O", 0.4832, 0.3069, 0.4065], ["O", 0.367, 0.6616, 0.3949], ["O", 0.8017, 0.9892, 0.7172], ["O", 0.6597, 0.311, 0.2877], ["O", 0.6147, 0.8924, 0.7304], ["O", 0.0269, 0.7172, 0.9634], ["O", 0.5374, 0.0529, 0.2951], ["O", 0.7354, 0.1128, 0.5212], ["O", 0.2729, 0.4088, 0.2005], ["O", 0.1224, 0.8628, 0.7852], ["O", 0.4231, 0.2644, 0.653], ["Ta", 0.6321, 0.2117, 0.9879], ["Ti", 0.775, 0.2593, 0.5598], ["O", 0.5459, 0.4339, 0.7633], ["N", 0.9665, 0.6716, 0.477], ["O", 0.897, 0.9547, 0.9015], ["N", 0.354, 0.1762, 0.269], ["Ti", 0.0146, 0.3398, 0.4573], ["O", 0.9022, 0.522, 0.8783], ["Ti", 0.1833, 0.694, 0.0646], ["Ta", 0.6883, 0.9642, 0.587], ["Ti", 0.2457, 0.9529, 0.0368], ["Ta", 0.7213, 0.9093, 0.8669], ["N", 0.5275, 0.6639, 0.6494], ["O", 0.3424, 0.9442, 0.3976], ["O", 0.9707, 0.7045, 0.7212], ["O", 0.2686, 0.8047, 0.9886], ["Ta", 0.9073, 0.1109, 0.7917], ["O", 0.2121, 0.2702, 0.7702], ["O", 0.8456, 0.2349, 0.7021], ["Ti", 0.2651, 0.5389, 0.7857], ["Ti", 0.3778, 0.0149, 0.2634], ["O", 0.4932, 0.503, 0.2722]]}, "structure_after_r2scan": {"lattice_angstrom": [[11.145, 0.157, -0.058], [0.157, 11.743, -0.263], [-0.058, -0.263, 11.689]], "sites_fractional": [["Ta", 0.2142, 0.197, 0.6341], ["N", 0.672, 0.3558, 0.9936], ["N", 0.7777, 0.1857, 0.0865], ["Ta", 0.3811, 0.6325, 0.5566], ["O", 0.2718, 0.2582, 0.4812], ["N", 0.7382, 0.8212, 0.5142], ["O", 0.057, 0.9676, 0.0627], ["O", 0.2104, 0.0016, 0.2167], ["O", 0.0638, 0.2199, 0.5551], ["O", 0.0073, 0.8674, 0.3554], ["O", 0.4222, 0.9466, 0.1222], ["O", 0.852, 0.3075, 0.4619], ["O", 0.0499, 0.4593, 0.528], ["N", 0.2708, 0.0447, 0.624], ["O", 0.0885, 0.2874, 0.3201], ["Ta", 0.4698, 0.7846, 0.7737], ["Ti", 0.4808, 0.6158, 0.1493], ["O", 0.1292, 0.609, 0.3099], ["Ta", 0.6351, 0.5199, 0.6387], ["Ti", 0.4037, 0.3605, 0.5238], ["O", 0.212, 0.6533, 0.5934], ["Ta", 0.2522, 0.3074, 0.3165], ["Ti", 0.799, 0.6768, 0.4801], ["O", 0.171, 0.307, 0.0127], ["Ti", 0.2241, 0.9867, 0.7767], ["O", 0.6924, 0.0814, 0.8712], ["O", 0.6553, 0.3539, 0.5986], ["O", 0.3395, 0.4799, 0.6502], ["Ti", 0.6382, 0.5007, 0.9346], ["Ti", 0.3824, 0.9449, 0.545], ["O", 0.9201, 0.0357, 0.2138], ["O", 0.9231, 0.6406, 0.1538], ["O", 0.7122, 0.5064, 0.2297], ["Ti", 0.4155, 0.3383, 0.7939], ["Ti", 0.9907, 0.7134, 0.3198], ["O", 0.0921, 0.7869, 0.1824], ["Ti", 0.8473, 0.6186, 0.7844], ["O", 0.8128, 0.7051, 0.3217], ["N", 0.6017, 0.7351, 0.1593], ["N", 0.3171, 0.6425, 0.1494], ["Ti", 0.0563, 0.9426, 0.2325], ["Ta", 0.5763, 0.8723, 0.0771], ["O", 0.5049, 0.5462, 0.0099], ["O", 0.3179, 0.4508, 0.8894], ["Ta", 0.88, 0.0515, 0.0581], ["Ti", 0.5316, 0.202, 0.2649], ["Ti", 0.2389, 0.44, 0.0372], ["Ti", 0.9478, 0.5312, 0.0321], ["O", 0.8019, 0.5778, 0.629], ["Ti", 0.2808, 0.5698, 0.2962], ["N", 0.0876, 0.1164, 0.7459], ["O", 0.3766, 0.9192, 0.7856], ["Ti", 0.7666, 0.3427, 0.1308], ["Ti", 0.7544, 0.6415, 0.1804], ["Ti", 0.9893, 0.8122, 0.8397], ["O", 0.8121, 0.7665, 0.852], ["Ti", 0.0596, 0.6057, 0.5971], ["O", 0.5295, 0.9963, 0.5578], ["N", 0.1199, 0.5456, 0.0315], ["O", 0.4956, 0.4967, 0.509], ["O", 0.347, 0.6834, 0.8076], ["O", 0.2959, 0.4444, 0.4103], ["N", 0.5645, 0.8217, 0.9209], ["O", 0.691, 0.5436, 0.4561], ["O", 0.1104, 0.5303, 0.7434], ["N", 0.7268, 0.9439, 0.0464], ["O", 0.3866, 0.7998, 0.6002], ["N", 0.2319, 0.0635, 0.9291], ["O", 0.5314, 0.1753, 0.1033], ["O", 0.7525, 0.5796, 0.021], ["O", 0.6885, 0.5705, 0.7994], ["Ti", 0.6035, 0.4493, 0.3531], ["N", 0.9681, 0.1563, 0.9398], ["O", 0.486, 0.2357, 0.8814], ["Ti", 0.1358, 0.1935, 0.9027], ["O", 0.9129, 0.4022, 0.1021], ["O", 0.5026, 0.312, 0.4005], ["O", 0.365, 0.665, 0.4038], ["O", 0.8189, 0.9705, 0.7147], ["O", 0.6618, 0.3134, 0.2625], ["O", 0.6176, 0.8806, 0.727], ["O", 0.0418, 0.7332, 0.9501], ["O", 0.5441, 0.0577, 0.2984], ["O", 0.7388, 0.0985, 0.5293], ["O", 0.2706, 0.4173, 0.1988], ["O", 0.1166, 0.878, 0.7746], ["O", 0.4032, 0.263, 0.6458], ["Ta", 0.6248, 0.1974, 0.9776], ["Ti", 0.7707, 0.2428, 0.5758], ["O", 0.5398, 0.4332, 0.777], ["N", 0.969, 0.6742, 0.4756], ["O", 0.8991, 0.9558, 0.9012], ["N", 0.3563, 0.1826, 0.262], ["Ti", 0.0111, 0.3266, 0.4618], ["O", 0.9165, 0.5181, 0.8735], ["Ti", 0.1699, 0.7068, 0.0703], ["Ta", 0.6945, 0.9538, 0.5914], ["Ti", 0.2254, 0.965, 0.0503], ["Ta", 0.7202, 0.9105, 0.865], ["N", 0.5307, 0.6556, 0.6554], ["O", 0.3491, 0.9435, 0.3945], ["O", 0.9723, 0.7025, 0.7154], ["O", 0.2521, 0.8206, 0.002], ["Ta", 0.9248, 0.099, 0.7895], ["O", 0.2349, 0.2711, 0.7841], ["O", 0.8485, 0.221, 0.7128], ["Ti", 0.2589, 0.5486, 0.7754], ["Ti", 0.3802, 0.0188, 0.2675], ["O", 0.4834, 0.5158, 0.2685]]}, "run_times": ["r²SCAN and HSE06 on the channel's crystal in our DFT code (8 atoms): 64 s on 16 vCPUs (AMD EPYC).", "melt and quench of the insulator on the channel with PET-MAD, 10 runs (256 atoms): 622 to 1,309 s each on 16 vCPUs (AMD EPYC, Intel Xeon).", "r²SCAN relaxation of the stack in our DFT code, 10 runs (256 atoms): 350 to 679 s each on 16 vCPUs (AMD EPYC, Intel Xeon).", "melt, quench and vibrations of the glass with PET-MAD, on its energy's gradient, 6 runs (109 atoms): 3,675 to 4,419 s each on 4 vCPUs (AMD EPYC).", "r²SCAN relaxation of the glass in our DFT code, 6 runs (109 atoms): 153 to 516 s each on 16 vCPUs (AMD EPYC, Intel Xeon).", "levels of the glass in our DFT code, once with HSE06 and twice with dielectric-dependent PBE0, 6 runs (109 atoms): 297 to 868 s each on 16 vCPUs (AMD EPYC, Intel Xeon)."]}